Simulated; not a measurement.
{"formula": "FeSn3Te", "space_group": "Pm-3m", "property": "Bader charges", "method": {"name": "r²SCAN+rVV10, with Bader's analysis of the density", "program": "our DFT code", "known_error": "In our tests on over 100 crystals, our DFT code's and VASP's mean charges of an element differed by 0.01 e in the median, and by about 0.3 e at most, in perchlorates, where our DFT code's match a calculation with all the electrons."}, "notes": ["A Bader charge is not an oxidation state: in a salt it's usually smaller, and in an alloy it also counts how the atoms share the space.", "Our own script averages the atoms' charges, and gives any maximum of the density on a bond between two like atoms of a non-metal or metalloid to those atoms.", "The values leave out spin–orbit coupling.", "The remaining notes are on the crystal's structure and ground state.", "r²SCAN puts the magnetic metals Cr, Fe and Co too low in energy beside many of their compounds, so this crystal's energy above the hull may be too high."], "caution": "The crystal's structure or ground state is in some doubt; see the notes after the results.", "structure": {"cell": {"a": 4.952}, "sites": [["Fe", "1a", 0, 0, 0], ["Sn", "3d", 0.5, 0, 0], ["Te", "1b", 0.5, 0.5, 0.5]], "relaxed_in": "r²SCAN+rVV10", "starting_structure": "a calculated one from the Alexandria database"}, "values": {"mean_charges_e": {"Fe": -0.41, "Sn": 0.43, "Te": -0.89}, "mean_basin_volumes_Å3": {"Fe": 14.2, "Sn": 23.4, "Te": 37.0}}, "ground_state": {"method": "r²SCAN+rVV10", "program": "our DFT code", "energy_above_hull_meV_per_atom": 182, "magnetic_order": "none"}, "notes_on_the_results": {"notes": ["The remaining notes are on the crystal's structure and ground state.", "In r²SCAN+rVV10, a gap as narrow as this crystal's is often half the real one, or less."]}, "run_times": {"this_property": ["Our DFT code, r²SCAN+rVV10 single point with Bader charges (5 atoms, 686 k-points): 13 s on 4 vCPUs (AMD EPYC)."]}}